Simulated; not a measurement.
{"formula": "Ba3NpRe2N8", "space_group": "P-3m1", "property": "relaxed structure and formation energy", "method": {"name": "r²SCAN", "program": "dft", "known_error": "On compounds of Pa to Cm in our tests, with or without rVV10, it missed over 50 measured formation enthalpies by 0.07 to 0.08 eV per atom and 147 volumes by 2.2% on average."}, "notes": ["A learned potential took the relaxation's first steps, and DFT finished it. No distortion of lower symmetry was looked for, except any that an order of spins or orbitals brings, so the crystal may be unstable against one.", "In our tests the cohesive energies of 22 transition metals missed by 0.4 eV per atom on average, and a compound carries its elements' errors in proportion.", "In our tests the cohesive energies of Th to Cm missed by up to 1 eV per atom.", "A label such as Ba1 counts that element's sites, in the structure's order.", "The formation energy is relative to bcc Ba, α-Np, hcp Re and N₂ molecules.", "A partly filled 5f shell has several states in r²SCAN, and a calculation can end in one that is up to 0.1 eV per atom above the lowest, with another gap and another ranking of the magnetic orders.", "The moments on neptunium are the spins alone, without the orbital moment, which opposes the spin and is usually as large or larger. The real moments on neptunium, and their order, may be quite different, or they may vanish.", "Neptunium has no stable isotope, so this crystal is radioactive.", "r²SCAN can choose the wrong magnetic order, or give one to a crystal that really has none."], "caution": "Some of these results are doubtful; see the notes after them.", "structure": {"cell": {"a": 6.091, "c": 7.773}, "sites": [["Ba", "1a", 0, 0, 0], ["Ba", "2d", "1/3", "2/3", 0.3275], ["Np", "1b", 0, 0, 0.5], ["Re", "2d", "1/3", "2/3", 0.7701], ["N", "2d", "1/3", "2/3", 0.9955], ["N", "6i", 0.1711, 0.8289, 0.6851]], "relaxed_in": "r²SCAN", "before_relaxation": {"source": "a calculated one from the Alexandria database", "space_group": "P-3m1", "cell": {"a": 6.111, "c": 7.843}, "sites": [["Ba", "1a", 0, 0, 0], ["Ba", "2d", "1/3", "2/3", 0.3276], ["Np", "1b", 0, 0, 0.5], ["Re", "2d", "1/3", "2/3", 0.7669], ["N", "2d", "1/3", "2/3", 0.9928], ["N", "6i", 0.1694, 0.8306, 0.6795]]}}, "values": {"formation_energy_eV_per_atom": -1.054, "cohesive_energy_eV_per_atom": 5.62, "band_gap_eV": 0.89, "gap_is_direct": true, "least_direct_gap_eV": 0.89, "density_g_per_cm3": 7.54, "volume_Å3_per_atom": 17.84, "magnetic_order": "antiferromagnetic", "kind_of_order_is_decided_in_this_method": false, "net_moment_μB_per_formula_unit": 0.0, "dimensions_of_bonding": 3, "is_polar": false, "nearest_neighbours_Å": {"Re–N": 1.75, "Np–N": 2.31, "Ba–N": 2.58}, "neighbours": {"Ba1": "12 N (6 at 3.04 and 6 at 3.52 Å)", "Ba2": "10 N (1 at 2.58, 6 at 3.05 and 3 at 3.26 Å)", "Np": "6 N at 2.31 Å [NpN₆ octahedron, angles 85 to 95°]", "Re": "4 N (1 at 1.75 and 3 at 1.83 Å) [ReN₄ tetrahedron]", "N1": "1 Re at 1.75 Å and 4 Ba (1 at 2.58 and 3 at 3.52 Å)", "N2": "1 Re at 1.83 Å, 1 Np at 2.31 Å and 4 Ba (1 at 3.04, 2 at 3.05 and 1 at 3.26 Å)"}, "shortest_distances_of_other_pairs_Å": {"Ba–Re": 3.44, "Ba–Np": 3.76}}, "notes_on_the_results": {"notes": ["Through its 12 N, Ba1 shares faces with 6 Ba and 2 Np, edges with 6 Ba and 6 Re, and corners with 6 Ba. Through its 10 N, Ba2 shares faces with 6 Ba, 3 Np and 1 Re, edges with 3 Re, and corners with 9 Ba and 1 Re. Through its 6 N, Np shares faces with 8 Ba, and corners with 6 Re. Through its 4 N, Re shares a face with 1 Ba, edges with 6 Ba, and corners with 1 Ba and 3 Np.", "No energy above the hull was calculated in this method.", "The magnetic order is undecided, since the lowest states are too close to rank with confidence.", "The gap depends on the order: in r²SCAN and on the same k-points, another state, with a net moment of 3.0 μB per formula unit, has a gap that is 0.09 eV narrower.", "Its gap is called direct or indirect in the zone of the magnetic cell, which is twice as large as the crystal's primitive cell and folds its bands. r²SCAN puts the filled 5f levels of neptunium too high and the empty ones too low, so the real gap may be much wider than r²SCAN's. Spin–orbit coupling, which is left out, splits the 5f bands of neptunium, and may change the band gap markedly.", "The f electrons can settle in several states here, and a plain start needn't reach the lowest. So after a first relaxation and search of the magnetic orders, the DFT code searched for it, on coarse settings and with no symmetry imposed. The r²SCAN structure and order were then found again, starting from that search's orbitals. A lower state may still exist, as in a larger cell. Each search of the orbitals was also tried with a negligible U, of 10⁻⁶ eV, which can change where it ends. The crystal isn't compared with competing phases, since their orbitals weren't searched in that way. The ground state wasn't run with spin–orbit coupling, since such a run can't be started from chosen orbitals here."]}, "run_times": {"relaxation_and_ground_state": ["The learned potential PET-OMat, first guess at the structure, which DFT may not use (14 atoms): 11 s on 4 vCPUs (AMD EPYC).", "r²SCAN single point, 6 runs (14 atoms): from 7 s (144 k-points, light settings) to 41 s (4×4×4 k-mesh, spin-polarised, light settings) on 4 vCPUs (AMD EPYC), summing to 1.9 min.", "r²SCAN single point, 7 runs (spin-polarised): from 11 s (28 atoms, 72 k-points, light settings) to 1.7 min (28 atoms, 72 k-points) on 16 vCPUs (AMD EPYC), summing to 4.9 min.", "r²SCAN single point, 13 runs: from 13 s (14 atoms, 48 k-points, light settings) to 5.5 min (14 atoms, 144 k-points, spin-polarised) on 8 vCPUs (Intel Xeon), summing to 21 min.", "r²SCAN relaxation, 7 runs (spin-polarised): from 53 s (14 atoms, 144 k-points, 9 steps) to 9.8 min (28 atoms, 72 k-points, 2 steps) on 16 vCPUs, summing to 24 min.", "r²SCAN relaxation, 2 runs (14 atoms, spin-polarised): 2.6 min (75 k-points, 7 steps) and 8.2 min (144 k-points, 2 steps) on 8 vCPUs.", "r²SCAN search for the lowest filling of the orbitals, 6 runs (spin-polarised, light settings): from 22 s (14 atoms, 16 k-points) to 3.0 min (28 atoms, 8 k-points) on 8 vCPUs (Intel Xeon), summing to 9.5 min.", "r²SCAN single point with band energies (28 atoms, 72 k-points, bands at 104 k-points, spin-polarised): 6.4 min on 16 vCPUs (Intel Xeon).", "r²SCAN single point with band energies (28 atoms, 72 k-points, bands at 5 k-points, spin-polarised): 22 min on 4 vCPUs (Intel Xeon).", "Together these used 17 vCPU-hours."]}}